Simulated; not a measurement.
{"formula": "Gd3Y5O12", "space_group": "P1", "property": "infrared spectrum", "method": {"name": "r²SCAN, from the harmonic vibrations at Γ and the Born charges, with those charges from Berry phases, and with the electronic permittivity in HSE06", "program": "dft", "known_error": "In our tests of r²SCAN on 200 measured infrared and Raman lines of 41 crystals, half of the frequencies were within 1.6% and nine in ten within 7%, soft ones worst, but no intensity was compared with a measurement; none of those tests was on a magnet."}, "notes": ["In our tests HSE06's electronic permittivity was 5% below the measured one in MnO, and 7 to 25% below PBEsol+U's in four oxides.", "By symmetry, the optical modes are 117A, seen in both Raman and infrared spectra.", "Only a few kinds of bond are examined in naming a mode's motion, so it may also stretch others.", "The lines are at their harmonic, transverse frequencies. Stability away from Γ wasn't calculated. Intensities are areas, averaged over directions and for a mole of the formula as it's written. A relative one has the largest as 100. Only the main shares of the kinetic energy are given.", "The remaining notes are on the crystal's structure and ground state.", "The gap in r²SCAN is typically 20 to 30% too narrow, by our tests.", "r²SCAN can choose the wrong magnetic order, or give one to a crystal that really has none."], "caution": "Some of these results are doubtful; see the notes after them.", "structure": {"cell": {"a": 9.242, "b": 9.25, "c": 9.251, "alpha": 109.49, "beta": 109.4, "gamma": 109.46}, "sites": [["Gd", "1a", 0, 0, 0], ["Gd", "1a", 0.0315, 0.7498, 0.2182], ["Gd", "1a", 0.2193, 0.968, 0.6878], ["Gd", "1a", 0.2836, 0.4677, 0.2509], ["Gd", "1a", 0.5017, 0.9365, 0.4358], ["Gd", "1a", 0.7816, 0.4668, 0.7489], ["Y", "1a", 0.0005, 0.4988, 0.5008], ["Y", "1a", 0.2492, 0.219, 0.4696], ["Y", "1a", 0.2513, 0.7161, 0.967], ["Y", "1a", 0.4679, 0.6848, 0.7191], ["Y", "1a", 0.4998, 0.4355, 0.936], ["Y", "1a", 0.5346, 0.2509, 0.2185], ["Y", "1a", 0.7171, 0.9681, 0.1848], ["Y", "1a", 0.7506, 0.2182, 0.9693], ["Y", "1a", 0.7508, 0.7173, 0.4668], ["Y", "1a", 0.9677, 0.1849, 0.7171], ["O", "1a", 0.0135, 0.7483, 0.9559], ["O", "1a", 0.0193, 0.2598, 0.9973], ["O", "1a", 0.0234, 0.4458, 0.7276], ["O", "1a", 0.2085, 0.4463, 0.4598], ["O", "1a", 0.2198, 0.2313, 0.7098], ["O", "1a", 0.2404, 0.6764, 0.1947], ["O", "1a", 0.2615, 0.7568, 0.7401], ["O", "1a", 0.2848, 0.2071, 0.2322], ["O", "1a", 0.2928, 0.993, 0.4801], ["O", "1a", 0.479, 0.9878, 0.2031], ["O", "1a", 0.4826, 0.178, 0.9399], ["O", "1a", 0.4907, 0.6862, 0.9797], ["O", "1a", 0.5144, 0.4899, 0.198], ["O", "1a", 0.5178, 0.4565, 0.6966], ["O", "1a", 0.5252, 0.7288, 0.5132], ["O", "1a", 0.7109, 0.1861, 0.7007], ["O", "1a", 0.7158, 0.9476, 0.9265], ["O", "1a", 0.7397, 0.4783, 0.4969], ["O", "1a", 0.7634, 0.9573, 0.4358], ["O", "1a", 0.7785, 0.4862, 0.0097], ["O", "1a", 0.7939, 0.2497, 0.2393], ["O", "1a", 0.9784, 0.704, 0.4271], ["O", "1a", 0.9795, 0.9812, 0.2416], ["O", "1a", 0.9859, 0.9454, 0.7349]], "relaxed_in": "r²SCAN", "starting_structure": "a calculated one from the Materials Project"}, "values": {"infrared_active_lines": 117, "strongest_line_cm-1": 349, "its_intensity_km_per_mol": 1850, "total_intensity_km_per_mol": 16742, "highest_polar_longitudinal_frequency_cm-1": 617, "lines": [{"frequency_cm-1": 98, "symmetry": "A", "relative_intensity": 0, "raman_active": true, "kinetic_energy": "Gd 77%, Y 17%"}, {"frequency_cm-1": 99, "symmetry": "A", "relative_intensity": 0, "raman_active": true, "kinetic_energy": "Gd 71%, Y 22%"}, {"frequency_cm-1": 102, "symmetry": "A", "relative_intensity": 0, "raman_active": true, "kinetic_energy": "Gd 57%, Y 37%"}, {"frequency_cm-1": 104, "symmetry": "A", "relative_intensity": 0, "raman_active": true, "kinetic_energy": "Gd 63%, Y 31%"}, {"frequency_cm-1": 105, "symmetry": "A", "relative_intensity": 0, "raman_active": true, "kinetic_energy": "Gd 67%, Y 27%"}, {"frequency_cm-1": 108, "symmetry": "A", "relative_intensity": 0, "raman_active": true, "kinetic_energy": "Gd 71%, Y 23%"}, {"frequency_cm-1": 109, "symmetry": "A", "relative_intensity": 0, "raman_active": true, "kinetic_energy": "Gd 65%, Y 29%"}, {"frequency_cm-1": 111, "symmetry": "A", "relative_intensity": 0, "raman_active": true, "kinetic_energy": "Gd 62%, Y 32%"}, {"frequency_cm-1": 113, "symmetry": "A", "relative_intensity": 0, "raman_active": true, "kinetic_energy": "Gd 51%, Y 43%"}, {"frequency_cm-1": 115, "symmetry": "A", "relative_intensity": 0, "raman_active": true, "kinetic_energy": "Gd 62%, Y 32%"}, {"frequency_cm-1": 118, "symmetry": "A", "relative_intensity": 0, "raman_active": true, "kinetic_energy": "Y 62%, Gd 29%"}, {"frequency_cm-1": 125, "symmetry": "A", "relative_intensity": 0, "raman_active": true, "kinetic_energy": "Y 81%"}, {"frequency_cm-1": 131, "symmetry": "A", "relative_intensity": 0, "raman_active": true, "kinetic_energy": "Gd 84%"}, {"frequency_cm-1": 135, "symmetry": "A", "relative_intensity": 0, "raman_active": true, "kinetic_energy": "Gd 75%, Y 21%"}, {"frequency_cm-1": 140, "symmetry": "A", "relative_intensity": 0, "raman_active": true, "kinetic_energy": "Y 53%, Gd 41%"}, {"frequency_cm-1": 141, "symmetry": "A", "relative_intensity": 0, "raman_active": true, "kinetic_energy": "Gd 66%, Y 30%"}, {"frequency_cm-1": 146, "symmetry": "A", "relative_intensity": 0, "raman_active": true, "kinetic_energy": "Y 52%, Gd 43%"}, {"frequency_cm-1": 149, "symmetry": "A", "relative_intensity": 0, "raman_active": true, "kinetic_energy": "Y 71%, Gd 25%"}, {"frequency_cm-1": 149, "symmetry": "A", "relative_intensity": 0, "raman_active": true, "kinetic_energy": "Y 53%, Gd 43%"}, {"frequency_cm-1": 151, "symmetry": "A", "relative_intensity": 0, "raman_active": true, "kinetic_energy": "Y 55%, Gd 41%"}, {"frequency_cm-1": 153, "symmetry": "A", "relative_intensity": 0, "raman_active": true, "kinetic_energy": "Y 71%, Gd 23%"}, {"frequency_cm-1": 158, "symmetry": "A", "relative_intensity": 0, "raman_active": true, "kinetic_energy": "Y 72%, Gd 22%"}, {"frequency_cm-1": 162, "symmetry": "A", "relative_intensity": 0, "raman_active": true, "kinetic_energy": "Y 72%, Gd 24%"}, {"frequency_cm-1": 165, "symmetry": "A", "relative_intensity": 0, "raman_active": true, "kinetic_energy": "Y 66%, Gd 27%"}, {"frequency_cm-1": 166, "symmetry": "A", "relative_intensity": 0, "raman_active": true, "kinetic_energy": "Y 59%, Gd 34%"}, {"frequency_cm-1": 172, "symmetry": "A", "relative_intensity": 0, "raman_active": true, "kinetic_energy": "Y 76%, Gd 17%"}, {"frequency_cm-1": 173, "symmetry": "A", "relative_intensity": 0, "raman_active": true, "kinetic_energy": "Y 60%, Gd 33%"}, {"frequency_cm-1": 177, "symmetry": "A", "relative_intensity": 0, "raman_active": true, "kinetic_energy": "Y 69%, Gd 24%"}, {"frequency_cm-1": 178, "symmetry": "A", "relative_intensity": 0, "raman_active": true, "kinetic_energy": "Y 72%, Gd 20%"}, {"frequency_cm-1": 186, "symmetry": "A", "relative_intensity": 0, "raman_active": true, "kinetic_energy": "Y 82%"}, {"frequency_cm-1": 198, "symmetry": "A", "relative_intensity": 0, "raman_active": true, "kinetic_energy": "Y 56%, Gd 38%"}, {"frequency_cm-1": 202, "symmetry": "A", "relative_intensity": 0, "raman_active": true, "kinetic_energy": "Y 59%, Gd 33%"}, {"frequency_cm-1": 205, "symmetry": "A", "relative_intensity": 0, "raman_active": true, "kinetic_energy": "Y 60%, Gd 29%"}, {"frequency_cm-1": 209, "symmetry": "A", "relative_intensity": 0, "raman_active": true, "kinetic_energy": "Y 64%, Gd 28%"}, {"frequency_cm-1": 213, "symmetry": "A", "relative_intensity": 0, "raman_active": true, "kinetic_energy": "Y 71%, Gd 19%"}, {"frequency_cm-1": 218, "symmetry": "A", "relative_intensity": 0, "raman_active": true, "kinetic_energy": "Y 75%, Gd 15%"}, {"frequency_cm-1": 222, "symmetry": "A", "relative_intensity": 2, "raman_active": true, "kinetic_energy": "Y 72%"}, {"frequency_cm-1": 225, "symmetry": "A", "relative_intensity": 0, "raman_active": true, "kinetic_energy": "Y 76%"}, {"frequency_cm-1": 226, "symmetry": "A", "relative_intensity": 0, "raman_active": true, "kinetic_energy": "Y 82%"}, {"frequency_cm-1": 227, "symmetry": "A", "relative_intensity": 0, "raman_active": true, "kinetic_energy": "Y 82%"}, {"frequency_cm-1": 231, "symmetry": "A", "relative_intensity": 1, "raman_active": true, "kinetic_energy": "Y 85%"}, {"frequency_cm-1": 233, "symmetry": "A", "relative_intensity": 1, "raman_active": true, "kinetic_energy": "Y 82%, O 16%"}, {"frequency_cm-1": 271, "symmetry": "A", "relative_intensity": 11, "raman_active": true, "kinetic_energy": "Y 66%, Gd 19%, O 15%"}, {"frequency_cm-1": 272, "symmetry": "A", "relative_intensity": 22, "raman_active": true, "kinetic_energy": "Y 65%, O 19%, Gd 16%"}, {"frequency_cm-1": 274, "symmetry": "A", "relative_intensity": 7, "raman_active": true, "kinetic_energy": "Y 72%, Gd 15%"}, {"frequency_cm-1": 281, "symmetry": "A", "relative_intensity": 94, "raman_active": true, "kinetic_energy": "O 72%, Y 24%", "motion": "stretches Y–O"}, {"frequency_cm-1": 281, "symmetry": "A", "relative_intensity": 83, "raman_active": true, "kinetic_energy": "O 74%, Y 23%", "motion": "stretches Y–O"}, {"frequency_cm-1": 283, "symmetry": "A", "relative_intensity": 84, "raman_active": true, "kinetic_energy": "O 78%, Y 21%", "motion": "stretches Y–O"}, {"frequency_cm-1": 299, "symmetry": "A", "relative_intensity": 9, "raman_active": true, "kinetic_energy": "O 92%", "motion": "stretches Y–O"}, {"frequency_cm-1": 304, "symmetry": "A", "relative_intensity": 16, "raman_active": true, "kinetic_energy": "O 88%", "motion": "stretches Y–O and Gd–O"}, {"frequency_cm-1": 304, "symmetry": "A", "relative_intensity": 22, "raman_active": true, "kinetic_energy": "O 90%", "motion": "stretches Y–O and Gd–O"}, {"frequency_cm-1": 305, "symmetry": "A", "relative_intensity": 6, "raman_active": true, "kinetic_energy": "O 92%", "motion": "stretches Gd–O and Y–O"}, {"frequency_cm-1": 307, "symmetry": "A", "relative_intensity": 36, "raman_active": true, "kinetic_energy": "O 85%", "motion": "stretches Y–O and Gd–O"}, {"frequency_cm-1": 308, "symmetry": "A", "relative_intensity": 4, "raman_active": true, "kinetic_energy": "O 92%", "motion": "stretches Y–O and Gd–O"}, {"frequency_cm-1": 310, "symmetry": "A", "relative_intensity": 23, "raman_active": true, "kinetic_energy": "O 90%"}, {"frequency_cm-1": 312, "symmetry": "A", "relative_intensity": 3, "raman_active": true, "kinetic_energy": "O 93%", "motion": "stretches Y–O"}, {"frequency_cm-1": 313, "symmetry": "A", "relative_intensity": 1, "raman_active": true, "kinetic_energy": "O 96%", "motion": "stretches Gd–O and Y–O"}, {"frequency_cm-1": 315, "symmetry": "A", "relative_intensity": 3, "raman_active": true, "kinetic_energy": "O 94%", "motion": "stretches Gd–O and Y–O"}, {"frequency_cm-1": 316, "symmetry": "A", "relative_intensity": 18, "raman_active": true, "kinetic_energy": "O 91%", "motion": "stretches Y–O"}, {"frequency_cm-1": 317, "symmetry": "A", "relative_intensity": 33, "raman_active": true, "kinetic_energy": "O 92%", "motion": "stretches Y–O"}, {"frequency_cm-1": 318, "symmetry": "A", "relative_intensity": 5, "raman_active": true, "kinetic_energy": "O 96%", "motion": "stretches Y–O"}, {"frequency_cm-1": 319, "symmetry": "A", "relative_intensity": 39, "raman_active": true, "kinetic_energy": "O 92%", "motion": "stretches Y–O and Gd–O"}, {"frequency_cm-1": 320, "symmetry": "A", "relative_intensity": 2, "raman_active": true, "kinetic_energy": "O 98%"}, {"frequency_cm-1": 334, "symmetry": "A", "relative_intensity": 2, "raman_active": true, "kinetic_energy": "O 96%", "motion": "stretches Y–O"}, {"frequency_cm-1": 336, "symmetry": "A", "relative_intensity": 1, "raman_active": true, "kinetic_energy": "O 96%", "motion": "stretches Y–O"}, {"frequency_cm-1": 338, "symmetry": "A", "relative_intensity": 6, "raman_active": true, "kinetic_energy": "O 96%", "motion": "stretches Y–O"}, {"frequency_cm-1": 339, "symmetry": "A", "relative_intensity": 2, "raman_active": true, "kinetic_energy": "O 97%"}, {"frequency_cm-1": 339, "symmetry": "A", "relative_intensity": 0, "raman_active": true, "kinetic_energy": "O 97%"}, {"frequency_cm-1": 340, "symmetry": "A", "relative_intensity": 0, "raman_active": true, "kinetic_energy": "O 98%", "motion": "stretches Gd–O and Y–O"}, {"frequency_cm-1": 342, "symmetry": "A", "relative_intensity": 0, "raman_active": true, "kinetic_energy": "O 96%", "motion": "stretches Y–O"}, {"frequency_cm-1": 343, "symmetry": "A", "relative_intensity": 0, "raman_active": true, "kinetic_energy": "O 96%", "motion": "stretches Gd–O and Y–O"}, {"frequency_cm-1": 348, "symmetry": "A", "relative_intensity": 97, "raman_active": true, "kinetic_energy": "O 90%", "motion": "stretches Y–O"}, {"frequency_cm-1": 349, "symmetry": "A", "relative_intensity": 100, "raman_active": true, "kinetic_energy": "O 90%", "motion": "stretches Y–O"}, {"frequency_cm-1": 350, "symmetry": "A", "relative_intensity": 29, "raman_active": true, "kinetic_energy": "O 93%", "motion": "stretches Y–O and Gd–O"}, {"frequency_cm-1": 351, "symmetry": "A", "relative_intensity": 81, "raman_active": true, "kinetic_energy": "O 91%", "motion": "stretches Y–O"}, {"frequency_cm-1": 365, "symmetry": "A", "relative_intensity": 0, "raman_active": true, "kinetic_energy": "O 94%", "motion": "stretches Y–O and Gd–O"}, {"frequency_cm-1": 366, "symmetry": "A", "relative_intensity": 1, "raman_active": true, "kinetic_energy": "O 93%", "motion": "stretches Y–O"}, {"frequency_cm-1": 367, "symmetry": "A", "relative_intensity": 0, "raman_active": true, "kinetic_energy": "O 94%", "motion": "stretches Y–O"}, {"frequency_cm-1": 368, "symmetry": "A", "relative_intensity": 0, "raman_active": true, "kinetic_energy": "O 94%", "motion": "stretches Y–O"}, {"frequency_cm-1": 369, "symmetry": "A", "relative_intensity": 0, "raman_active": true, "kinetic_energy": "O 95%", "motion": "stretches Y–O"}, {"frequency_cm-1": 379, "symmetry": "A", "relative_intensity": 0, "raman_active": true, "kinetic_energy": "O 96%", "motion": "stretches Gd–O and Y–O"}, {"frequency_cm-1": 379, "symmetry": "A", "relative_intensity": 0, "raman_active": true, "kinetic_energy": "O 93%", "motion": "stretches Y–O"}, {"frequency_cm-1": 382, "symmetry": "A", "relative_intensity": 0, "raman_active": true, "kinetic_energy": "O 96%", "motion": "stretches Y–O"}, {"frequency_cm-1": 383, "symmetry": "A", "relative_intensity": 0, "raman_active": true, "kinetic_energy": "O 95%", "motion": "stretches Y–O"}, {"frequency_cm-1": 386, "symmetry": "A", "relative_intensity": 0, "raman_active": true, "kinetic_energy": "O 92%", "motion": "stretches Y–O"}, {"frequency_cm-1": 396, "symmetry": "A", "relative_intensity": 4, "raman_active": true, "kinetic_energy": "O 98%"}, {"frequency_cm-1": 397, "symmetry": "A", "relative_intensity": 4, "raman_active": true, "kinetic_energy": "O 98%"}, {"frequency_cm-1": 399, "symmetry": "A", "relative_intensity": 4, "raman_active": true, "kinetic_energy": "O 98%", "motion": "stretches Y–O"}, {"frequency_cm-1": 408, "symmetry": "A", "relative_intensity": 0, "raman_active": true, "kinetic_energy": "O 97%", "motion": "stretches Y–O and Gd–O"}, {"frequency_cm-1": 420, "symmetry": "A", "relative_intensity": 0, "raman_active": true, "kinetic_energy": "O 96%", "motion": "stretches Y–O and Gd–O"}, {"frequency_cm-1": 421, "symmetry": "A", "relative_intensity": 0, "raman_active": true, "kinetic_energy": "O 96%", "motion": "stretches Y–O"}, {"frequency_cm-1": 422, "symmetry": "A", "relative_intensity": 0, "raman_active": true, "kinetic_energy": "O 97%", "motion": "stretches Y–O"}, {"frequency_cm-1": 425, "symmetry": "A", "relative_intensity": 0, "raman_active": true, "kinetic_energy": "O 96%", "motion": "stretches Y–O and Gd–O"}, {"frequency_cm-1": 439, "symmetry": "A", "relative_intensity": 2, "raman_active": true, "kinetic_energy": "O 98%", "motion": "stretches Y–O"}, {"frequency_cm-1": 441, "symmetry": "A", "relative_intensity": 4, "raman_active": true, "kinetic_energy": "O 98%", "motion": "stretches Y–O and Gd–O"}, {"frequency_cm-1": 442, "symmetry": "A", "relative_intensity": 3, "raman_active": true, "kinetic_energy": "O 98%", "motion": "stretches Y–O and Gd–O"}, {"frequency_cm-1": 448, "symmetry": "A", "relative_intensity": 0, "raman_active": true, "kinetic_energy": "O 99%", "motion": "stretches Y–O"}, {"frequency_cm-1": 451, "symmetry": "A", "relative_intensity": 0, "raman_active": true, "kinetic_energy": "O 99%", "motion": "stretches Y–O and Gd–O"}, {"frequency_cm-1": 452, "symmetry": "A", "relative_intensity": 0, "raman_active": true, "kinetic_energy": "O 99%", "motion": "stretches Y–O and Gd–O"}, {"frequency_cm-1": 465, "symmetry": "A", "relative_intensity": 0, "raman_active": true, "kinetic_energy": "O 99%", "motion": "stretches Y–O and Gd–O"}, {"frequency_cm-1": 467, "symmetry": "A", "relative_intensity": 0, "raman_active": true, "kinetic_energy": "O 99%", "motion": "stretches Y–O and Gd–O"}, {"frequency_cm-1": 468, "symmetry": "A", "relative_intensity": 0, "raman_active": true, "kinetic_energy": "O 99%", "motion": "stretches Y–O"}, {"frequency_cm-1": 503, "symmetry": "A", "relative_intensity": 0, "raman_active": true, "kinetic_energy": "O 95%", "motion": "stretches Y–O and Gd–O"}, {"frequency_cm-1": 517, "symmetry": "A", "relative_intensity": 0, "raman_active": true, "kinetic_energy": "O 96%", "motion": "stretches Y–O"}, {"frequency_cm-1": 519, "symmetry": "A", "relative_intensity": 0, "raman_active": true, "kinetic_energy": "O 96%", "motion": "stretches Y–O"}, {"frequency_cm-1": 520, "symmetry": "A", "relative_intensity": 0, "raman_active": true, "kinetic_energy": "O 96%", "motion": "stretches Y–O"}, {"frequency_cm-1": 547, "symmetry": "A", "relative_intensity": 9, "raman_active": true, "kinetic_energy": "O 95%", "motion": "stretches Y–O"}, {"frequency_cm-1": 548, "symmetry": "A", "relative_intensity": 9, "raman_active": true, "kinetic_energy": "O 95%", "motion": "stretches Y–O and Gd–O"}, {"frequency_cm-1": 550, "symmetry": "A", "relative_intensity": 9, "raman_active": true, "kinetic_energy": "O 94%", "motion": "stretches Gd–O and Y–O"}, {"frequency_cm-1": 554, "symmetry": "A", "relative_intensity": 0, "raman_active": true, "kinetic_energy": "O 100%", "motion": "stretches Y–O"}, {"frequency_cm-1": 561, "symmetry": "A", "relative_intensity": 0, "raman_active": true, "kinetic_energy": "O 100%", "motion": "stretches Y–O and Gd–O"}, {"frequency_cm-1": 563, "symmetry": "A", "relative_intensity": 0, "raman_active": true, "kinetic_energy": "O 100%", "motion": "stretches Gd–O and Y–O"}, {"frequency_cm-1": 575, "symmetry": "A", "relative_intensity": 0, "raman_active": true, "kinetic_energy": "O 96%", "motion": "stretches Y–O and Gd–O"}, {"frequency_cm-1": 577, "symmetry": "A", "relative_intensity": 0, "raman_active": true, "kinetic_energy": "O 95%", "motion": "stretches Y–O and Gd–O"}, {"frequency_cm-1": 580, "symmetry": "A", "relative_intensity": 0, "raman_active": true, "kinetic_energy": "O 96%", "motion": "stretches Y–O"}, {"frequency_cm-1": 582, "symmetry": "A", "relative_intensity": 0, "raman_active": true, "kinetic_energy": "O 97%", "motion": "stretches Y–O"}, {"frequency_cm-1": 583, "symmetry": "A", "relative_intensity": 0, "raman_active": true, "kinetic_energy": "O 97%", "motion": "stretches Y–O and Gd–O"}]}, "ground_state": {"method": "r²SCAN", "program": "dft", "energy_above_hull_meV_per_atom": 1, "magnetic_order": "ferrimagnetic", "kind_of_order_is_decided_in_this_method": false}, "notes_on_the_results": {"notes": ["The second strongest line, at 348 cm⁻¹, is 97% as strong as the strongest, so a small error could make them change places.", "The Born charges, as means over directions and each element's atoms, are 3.72 for Gd, 3.71 for Y and −2.48 for O. A line's dipole needn't follow from the mean Born charges, since their principal values run from 2.86 to 4.31 for Y.", "The remaining notes are on the crystal's structure and ground state.", "The magnetic order is undecided, since the lowest states are too close to rank with confidence.", "The gap depends on the order: in r²SCAN and on the same k-points, another state, with opposed spins and no net moment, has a gap that is 0.06 eV wider."]}, "run_times": {"this_property": ["r²SCAN finite-difference Γ-point phonons with their ground state (40 atoms, 3×3×3 k-mesh, spin-polarised): 1.9 h on 16 vCPUs (AMD EPYC).", "r²SCAN single point with Berry-phase polarisation, 241 runs (40 atoms, 3×3×3 k-mesh, spin-polarised): 37 s to 2.2 min each on 16 vCPUs (AMD EPYC), summing to 3.5 h.", "HSE06 single point (40 atoms, 8 k-points, spin-polarised): 2.1 min on 16 vCPUs (AMD EPYC).", "HSE06 DFPT permittivity and Born charges with their ground state (40 atoms, 8 k-points, further k-points of its own for the field's response, spin-polarised): 17 min on 32 vCPUs (AMD EPYC).", "Together these used 96 vCPU-hours."]}}